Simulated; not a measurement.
{"formula": "YAuS2", "space_group": "P6_3/mmc", "property": "large polarons", "method": {"name": "r²SCAN+rVV10, by Fröhlich's model and Feynman's solution of it, from the band masses, the Born charges and the vibrations at Γ, with the response to a field in r²SCAN", "program": "dft", "known_error": "In our tests on six simple semiconductors and halides, the electrons' coupling lay within 20% of the value that follows from measurements in five (listed by Devreese, arXiv:cond-mat/0004497) and was half of it in CuCl (whose measured phonon we took from memory), and holes, edges of d or f bands and compounds of Pb, Bi or Po weren't tested."}, "notes": ["Spin–orbit coupling is left out. Where an edge is made of the levels of Au, other than s levels, it can change that carrier's mass severalfold, and the other values change with the mass.", "Masses are in electron masses, at the polar phonons' energy from each band edge, and α is the Fröhlich coupling. The model leaves out short-range forces, which can trap a carrier whatever its α.", "The remaining notes are on the crystal's structure and ground state.", "The gap in r²SCAN+rVV10 is typically 20 to 30% too narrow, by our tests.", "With spin–orbit coupling a gap in r²SCAN+rVV10 is usually too narrow, so it needn't be nearer the real one than the gap without."], "caution": "Some of these results are doubtful; see the notes after them.", "structure": {"cell": {"a": 4.061, "c": 14.715}, "sites": [["Y", "2a", 0, 0, 0], ["Au", "2c", "1/3", "2/3", 0.25], ["S", "4f", "1/3", "2/3", 0.0951]], "relaxed_in": "r²SCAN+rVV10", "starting_structure": "a calculated one, made by putting other elements into a structure from the Materials Project or the Crystallography Open Database and relaxing it with the learned potential PET-OMat"}, "values": {"electron_frohlich_coupling": null, "electron_polaron_binding_meV": null, "electron_polaron_mass_m_e": null, "hole_frohlich_coupling": null, "hole_polaron_binding_meV": null, "hole_polaron_mass_m_e": null, "mean_longitudinal_polar_phonon_meV": null}, "ground_state": {"method": "r²SCAN+rVV10", "program": "dft", "energy_above_hull_meV_per_atom": 79, "magnetic_order": "none"}, "notes_on_the_results": {"notes": ["A vibration at Γ is too near zero to tell whether the crystal would distort. It lies at 12i cm⁻¹, and its kinetic energy is 58% Y and 42% S.", "ε∞ is 5.69. What follows is for the undistorted crystal, and leaves out any vibration that stays imaginary with the long wave's own field. By the others, 1/ε∞ − 1/ε₀, as a mean over directions, is 0.0741. The longitudinal polar modes that screen most lie between 29 and 48 meV. Of all this, only ε∞ counts as a value.", "Electrons, at M: the conductivity mass is 0.57, and α uses ⟨√m⟩² = 0.68. Summed over the polar modes, α is 1.32, and with a mean phonon of 33 meV the length √(ħ/2mω) is 12.9 Å. The polaron is bound by 45.0 meV, and its mass is 0.76. With the band's anisotropy, the coupling is taken to add to the polaron's mass as α = 1.52 would in a round band. By direction and band, the masses run from about 0.33 to 2.9 or more, so one mass stands for them only roughly. None of these numbers for the electrons counts as a value, since the crystal may distort.", "Holes, at Γ: the conductivity mass is 0.56, and α uses ⟨√m⟩² = 0.54, over 2 bands. Summed over the polar modes, α is 1.16, and with a mean phonon of 33 meV the length √(ħ/2mω) is 14.5 Å. The polaron is bound by 39.2 meV, and its mass is 0.69. None of these numbers for the holes counts as a value, since the crystal may distort.", "The remaining notes are on the crystal's structure and ground state.", "Another structure of this formula, one built by analogy with a form of YCuS₂, in space group Pnma, lies 38 meV per atom below the crystal."]}, "run_times": {"this_property": ["r²SCAN+rVV10 finite-difference Γ-point phonons with their ground state (8 atoms, 98 k-points): 17 s on 16 vCPUs (AMD EPYC).", "r²SCAN DFPT permittivity and Born charges with their ground state (8 atoms, 98 k-points, further k-points of its own for the field's response): 45 s on 4 vCPUs (AMD EPYC).", "r²SCAN+rVV10 single point with band energies, 2 runs (8 atoms, 72 k-points): 10 s (bands at 49 k-points) and 10 s (bands at 42 k-points) on 4 vCPUs (AMD EPYC).", "Together these used 8.9 vCPU-minutes."]}}